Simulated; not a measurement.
{"formula": "Cd5SeS4", "space_group": "R3m", "property": "point defect", "of": {"defect": "F on Se's site"}, "method": {"name": "DD-RSH-CAM supercell at one k-point, with the atoms held where r²SCAN+rVV10 left them after a search in PBEsol, and corrected for its size", "program": "VASP 6.6.1, with our DFT code for the band gap and the permittivities, and pydefect 0.10.1 for the correction", "known_error": "Seventeen donors' levels were 0.19 eV from measured ones on average, but the six deeper than 0.1 eV were 0.4 off and the worst 1.7."}, "notes": ["Charges from +1 to −1 were calculated, in a supercell of 70 atoms whose images lie 11.0 Å apart. There, at one k-point, VASP relaxed ten defect structures with PBEsol, and then, with r²SCAN+rVV10, the best at each charge that the defect held. A relaxation stops, often at its first step in the second functional, once it is predicted to gain under 4 meV more in the first or 8 meV in the second, and that gain is counted. One that runs out of steps may have up to 50 meV left. The size correction (after Kumagai and Oba) uses a static permittivity of 9.1 to 9.2 by axis.", "Only the nearest neighbours are listed, so longer bonds may be left out.", "The remaining notes are on the crystal's structure and ground state.", "The gap in r²SCAN+rVV10 is typically 20 to 30% too narrow, by our tests."], "caution": "Some of these results are doubtful; see the notes after them.", "values": {"host_band_gap_eV": 2.22, "stable_charges": [1, -1], "further_charges_may_be_stable": true, "transition_levels": [{"charges": "+1/-1", "above_valence_band_eV": 2.17, "below_conduction_band_eV": 0.05}]}, "structure": {"cell": {"a": 4.171, "c": 51.133}, "sites": [["Cd", "3a", 0, 0, 0], ["Cd", "3a", 0, 0, 0.1965], ["Cd", "3a", 0, 0, 0.3987], ["Cd", "3a", 0, 0, 0.5955], ["Cd", "3a", 0, 0, 0.7976], ["Se", "3a", 0, 0, 0.6471], ["S", "3a", 0, 0, 0.0494], ["S", "3a", 0, 0, 0.2461], ["S", "3a", 0, 0, 0.4483], ["S", "3a", 0, 0, 0.8472]], "relaxed_in": "r²SCAN+rVV10", "starting_structure": "a calculated one from the Alexandria database"}, "ground_state": {"method": "r²SCAN+rVV10", "program": "our DFT code", "energy_above_hull_meV_per_atom": 7, "magnetic_order": "none"}, "notes_on_the_results": {"notes": ["VASP then ran DD-RSH-CAM on three of the defect's structures and on the perfect cell, with the atoms held. Those are the states that were stable in r²SCAN or might become so, and the hybrid hasn't tested any other charge. The valence-band top is the perfect cell's highest level, moved by r²SCAN's step from its k-point to the true top, and the gap of 2.2 eV is DD-RSH-CAM's by our DFT code. DD-RSH-CAM's share of exact exchange falls from 100% at short range to 18% at long range, which is the inverse of the crystal's electronic permittivity, and is half way between at 0.4 Å.", "As the Fermi level rises through the gap, the defect's charge goes from +1 to −1. (+1/−1) lies 2.17 eV above the valence-band top and 0.05 eV below the conduction-band bottom. It takes more than one electron at once, but there the charge 0 lies 0.02 eV higher by a hydrogen-like estimate, so near that a negative U isn't shown.", "Counting from the valence-band top, the study from r²SCAN+rVV10's energies, in HSE06's gap of 1.7 eV, has (+1/−1) at 1.54 eV. That puts (+1/−1) 0.17 eV below HSE06's conduction-band bottom.", "At a charge of +1, it has 4 Cd at 2.45 to 2.60 Å, where Se had 4 Cd at 2.61 to 2.64 Å. At a charge of −1, it has 3 Cd at 2.16 to 2.43 Å, where Se had 4 Cd at 2.61 to 2.64 Å, and lies 1.0 Å off the site, and 3 Cd atoms have moved 0.6 to 0.7 Å towards the defect's site.", "The level (+1/−1) lies so near the conduction-band bottom that the charge −1 may not be stable."]}, "run_times": {"this_property": ["Our DFT code, r²SCAN DFPT permittivity and Born charges with their ground state (10 atoms, 121 k-points, 864-point k-mesh for the field's response in a reduced basis): 13 min on 16 vCPUs (Intel Xeon).", "Our DFT code, RPA@r²SCAN dielectric matrix at one q-point with its ground state (10 atoms, 4 k-points, 1,071 empty bands, 150 eV screening cutoff): 30 s on 16 vCPUs (AMD EPYC).", "Our DFT code, DD-RSH-CAM single point (10 atoms, 100 k-points): 1.8 min on 16 vCPUs (Intel Xeon).", "Our DFT code, r²SCAN single point, 2 runs (10 atoms): 5 s (49 k-points) and 12 s (196 k-points) on 4 vCPUs (Intel Xeon).", "Our DFT code, r²SCAN single point with band energies, 3 runs (10 atoms): from 11 s (100 k-points, bands at 4 k-points) to 26 s (49 k-points, bands at 3 k-points) on 4 vCPUs (Intel Xeon), summing to 53 s.", "Our DFT code, HSE06 single point (10 atoms, 100 k-points): 60 s on 16 vCPUs (Intel Xeon).", "Our DFT code, r²SCAN DFPT Γ-point phonons, permittivity and Born charges with their ground state (10 atoms, 121 k-points, 864-point k-mesh for the field's response in a reduced basis): 24 min on 16 vCPUs (Intel Xeon).", "pydefect, finite-size charge corrections, 11 runs: 2 to 3 s each on 4 vCPUs (Intel Xeon), summing to 24 s.", "Its runs, timed or not, include those on the perfect crystal, and the semilocal search for the defect's structures."]}}